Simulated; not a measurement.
{"formula": "BaAu4Al", "space_group": "C2/m", "property": "Bader charges", "method": {"name": "r²SCAN, with Bader's analysis of the density", "program": "our DFT code", "known_error": "In our tests on over 100 crystals, our DFT code's and VASP's mean charges of an element differed by 0.01 e in the median, and by about 0.3 e at most, in perchlorates, where our DFT code's match a calculation with all the electrons."}, "notes": ["Sites are numbered by element in the order of the structure's list, and are given only where an element's atoms differ by 0.05 e or more.", "A Bader charge is not an oxidation state: in a salt it's usually smaller, and in an alloy it also counts how the atoms share the space.", "Our own script averages the atoms' charges, and gives any maximum of the density on a bond between two like atoms of a non-metal or metalloid to those atoms.", "Electrons between the atoms, as in an electride, count as an atom's unless the density has a maximum there.", "The values leave out spin–orbit coupling."], "values": {"mean_charges_e": {"Ba": 1.38, "Au": -0.84, "Al": 1.96}, "charges_of_unlike_sites_e": {"Au1": -0.9, "Au2": -0.98, "Au3": -0.73}, "mean_basin_volumes_Å3": {"Ba": 26.1, "Au": 26.3, "Al": 6.5}}, "structure": {"cell": {"a": 13.295, "b": 6.357, "c": 6.522, "beta": 89.41}, "sites": [["Ba", "4i", 0.2066, 0, 0.8322], ["Au", "4g", 0, 0.2467, 0], ["Au", "4i", 0.2735, 0, 0.337], ["Au", "8j", 0.0947, 0.2214, 0.385], ["Al", "4i", 0.4591, 0, 0.3021]], "relaxed_in": "r²SCAN", "starting_structure": "a calculated one from the Alexandria database"}, "ground_state": {"method": "r²SCAN", "program": "our DFT code", "energy_above_hull_meV_per_atom": 85, "magnetic_order": "none"}, "run_times": {"this_property": ["Our DFT code, r²SCAN single point with Bader charges (12 atoms, 320 k-points): 19 s on 16 vCPUs (Intel Xeon)."]}}